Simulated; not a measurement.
{"material": "amorphous SiO₂/largely crystalline HfO₂ with an oxide layer of 75% Te and 25% Dy", "family": "dipole layers between amorphous silica and largely crystalline hafnia", "design": {"dopant": "Te", "codopant": "Dy", "share": 25}, "added_cations_1e14_per_cm2": {"Dy": 1.81, "Te": 5.44}, "method": "Learned potentials made this structure. NEP89 quenched the two films, and PET-MAD relaxed them, and then, with every mass set to 25 u, melted the middle of the stack at 5000 K, held it at 3200 K for 4.5 ps, cooled it to 1400 K in 9 ps and then to 100 K, and relaxed it. r²SCAN in our DFT code at 500 eV (PAW, Γ point, dipole correction) then relaxed it for up to 12 steps, towards 0.12 eV/Å. Atoms tagged 0 stayed where the potentials put them, and those tagged 2 moved as one body. The undoped stacks' and crystalline oxides' values were calculated beforehand in our DFT code, with the same PAW files. A threshold shift is the vacuum step of a blank, which is the same stack with a layer of HfO₂, less this stack's. The learned potential is poor for open 4f shells, so it melted Y in place of Dy, and only the DFT relaxation tells the two apart. There Dy is trivalent, with its 4f electrons held in the core, so their levels are left out of the gap.", "check_against_measurements": "This method missed its check: for six elements, differences between mean shifts were 0.32 V off, where 0.25 was allowed and predicting no change gives 0.44. That supports a large change's direction, and not its size. The other quantities are unchecked. Measured with Dy alone, in other stacks: about −0.25 V from a 1 nm cap, of which an unknown share reached the interface (Van Elshocht et al., Journal of Vacuum Science and Technology B 27, 209, 2009). No measured shift was compared for Te.", "limits": "There is no silicon channel, gate metal or fixed charge, and the layer was put at the interface by hand. The potentials have no explicit long-range electrostatics. PET-MAD's energies favour large dipoles more than r²SCAN's do, so it probably exaggerates differences between layers. The slab's free faces can set its gap. The melt's height is fixed by an assumed volume for each oxide, which the added thickness mostly repeats.", "note": "This is one small glass. Its step scatters from glass to glass by 0.6 to 1.2 V, depending on the layer, so only the mean of many is a prediction. A state's shares are as our DFT code divides it among the atoms, and another division would give other shares.", "caution": "Some of these results are doubtful; see the notes after them.", "zero_of_the_shifts": "The blank only adds HfO₂ to HfO₂, which should shift nothing, yet its vacuum step lies 0.26 ± 0.05 V from that of the stack with no layer, for an unknown cause. So the zero of these shifts is unsure by about that much, and those from the blank were mostly more negative than the measured ones.", "threshold_shift_of_all_cells_V": {"mean": -0.775, "standard_error": 0.076, "cells": 127, "mean_from_the_stack_with_no_layer": -0.503}, "r2SCAN": {"vacuum_step_hafnia_less_silica_eV": -0.936, "slab_gap_eV": 2.807, "highest_filled_state_shares": {"O": 0.73, "Si": 0.0, "Hf": 0.06, "Te": 0.21, "Dy": 0.0}, "lowest_empty_state_shares": {"O": 0.45, "Si": 0.01, "Hf": 0.02, "Te": 0.49, "Dy": 0.02}, "threshold_shift_V": -0.854, "largest_force_left_eV_per_angstrom": 0.115, "dopants": {"Dy": {"effective_coordination_number": 5.46, "oxygen_bond_angstrom": 2.234, "share_of_its_oxygens_on_Si": 0.33, "share_of_its_oxygens_on_Hf": 0.58}, "Te": {"effective_coordination_number": 3.28, "oxygen_bond_angstrom": 1.936, "share_of_its_oxygens_on_Si": 0.24, "share_of_its_oxygens_on_Hf": 0.47}}, "Si_O_Si_bridges": 43, "oxygens_on_one_Si": 10, "O_O_bonds": 0}, "structure_from_the_learned_potentials": {"cell_angstrom": [10.5, 10.5, 30.0], "elements": "O O Si O Si O Si O O O O Si O Si O O Si O O O O O O Si O O O O Si O O O Si Si Si O O Si O O Si O Si O O Si Si O O Si O Si Si O Si Si O O O O O O O O O O O Si O O Si Si Hf O O Hf O Hf Hf O O O O O O Hf O Hf O O O O O Hf Hf O Hf Hf O O Hf Hf O O Hf Hf Hf O O Hf O Hf O O O O O O Hf Hf O O O Hf O Hf O O O O O O O O O O O O Hf O O O Hf Hf O O O O O O Te Te Te O Te O Dy O O O Te O O O O Te Dy", "tags": "11100011000100101010111111001111011110100100110001010000101110011011010122222211221222221121222212211121121121211122221212121121112111112112112111111111111111111111111", "positions_angstrom": [[7.103, 2.822, 10.661], [7.003, 4.191, 16.625], [0.733, 6.163, 10.863], [10.055, 2.446, 9.111], [4.059, 4.326, 6.161], [10.076, 6.903, 7.953], [5.83, 5.05, 15.936], [8.329, 1.055, 12.854], [9.13, 8.247, 6.074], [6.52, 6.773, 7.916], [8.006, 0.011, 6.006], [5.12, 8.299, 11.517], [5.602, 4.932, 6.095], [1.937, 6.441, 5.853], [1.296, 7.334, 9.886], [5.473, 0.71, 6.744], [6.499, 6.218, 13.238], [7.048, 4.171, 8.148], [7.76, 7.059, 12.775], [9.766, 10.467, 7.859], [8.967, 0.41, 10.307], [5.44, 8.001, 9.947], [6.123, 9.401, 12.06], [3.149, 9.986, 12.894], [4.97, 2.699, 8.906], [9.926, 6.74, 11.579], [3.003, 5.303, 5.315], [2.064, 6.485, 7.479], [9.236, 0.192, 11.876], [4.963, 4.086, 14.939], [2.186, 3.167, 9.473], [6.302, 6.232, 14.866], [3.913, 1.186, 6.588], [8.626, 7.68, 11.562], [6.22, 3.569, 9.445], [3.678, 1.95, 14.987], [1.882, 5.876, 11.941], [9.46, 9.825, 6.369], [5.431, 4.438, 10.665], [7.665, 1.368, 8.201], [1.809, 9.397, 6.111], [8.004, 7.722, 10.047], [6.841, 5.403, 7.093], [6.835, 9.361, 8.12], [8.96, 9.121, 12.159], [0.663, 3.252, 10.018], [6.793, 7.977, 8.975], [0.389, 10.054, 5.585], [3.007, 0.001, 5.878], [5.148, 2.546, 14.551], [3.948, 2.685, 5.869], [3.417, 2.945, 8.496], [1.074, 7.456, 8.314], [0.328, 6.162, 5.548], [9.141, 1.09, 8.875], [9.542, 6.713, 6.426], [1.012, 2.186, 14.104], [3.537, 4.511, 7.642], [4.387, 10.17, 14.048], [5.48, 2.466, 12.903], [0.293, 4.827, 10.051], [3.166, 1.264, 8.033], [1.465, 8.93, 7.674], [0.794, 2.75, 11.548], [5.239, 6.886, 12.419], [2.218, 7.992, 5.349], [0.296, 0.333, 12.245], [6.204, 3.556, 11.855], [8.254, 5.712, 6.313], [2.724, 0.952, 12.317], [6.946, 0.243, 7.25], [1.218, 1.6, 12.616], [9.88, 8.839, 24.247], [2.877, 2.341, 22.679], [8.126, 4.745, 24.674], [8.129, 0.931, 23.159], [9.875, 2.344, 22.676], [4.628, 0.931, 23.162], [4.623, 5.478, 19.05], [8.163, 3.712, 21.015], [2.877, 7.589, 22.662], [1.129, 9.983, 24.679], [8.055, 8.905, 20.72], [8.132, 9.988, 24.68], [9.879, 5.062, 22.86], [6.379, 8.84, 24.251], [6.377, 10.316, 22.87], [1.13, 6.177, 23.142], [8.079, 1.091, 20.979], [3.373, 4.001, 19.446], [4.625, 9.987, 24.685], [0.843, 3.653, 20.121], [9.884, 7.59, 22.659], [2.879, 3.595, 24.26], [6.378, 3.598, 24.255], [8.126, 2.302, 24.631], [2.652, 2.528, 20.494], [9.877, 3.596, 24.258], [9.88, 10.316, 22.864], [6.531, 6.509, 19.0], [0.246, 3.541, 15.465], [7.943, 5.036, 19.465], [4.63, 2.3, 24.636], [3.081, 6.705, 18.953], [6.37, 7.798, 20.576], [1.129, 0.93, 23.158], [9.767, 2.49, 20.508], [4.739, 8.986, 20.634], [1.128, 7.541, 24.618], [9.955, 7.64, 20.522], [1.129, 4.739, 24.676], [7.714, 2.36, 17.072], [8.683, 3.301, 18.604], [6.641, 1.314, 18.788], [6.379, 5.063, 22.854], [8.131, 7.547, 24.613], [6.374, 2.342, 22.675], [2.88, 5.06, 22.862], [2.852, 7.878, 20.517], [8.129, 6.18, 23.14], [9.575, 8.228, 16.167], [4.63, 4.744, 24.676], [8.155, 6.398, 21.025], [2.878, 8.838, 24.25], [1.54, 4.937, 14.557], [8.267, 10.282, 19.255], [1.124, 2.296, 24.632], [4.702, 6.397, 20.995], [6.539, 9.126, 18.515], [9.668, 5.297, 15.474], [6.38, 7.592, 22.661], [1.052, 1.214, 21.036], [9.794, 5.953, 19.047], [6.318, 1.755, 15.331], [9.867, 1.047, 19.139], [8.374, 0.178, 17.14], [4.632, 7.546, 24.613], [9.24, 2.324, 15.869], [6.506, 2.42, 20.565], [2.878, 10.314, 22.866], [0.815, 10.382, 17.044], [4.629, 1.544, 20.883], [4.629, 6.178, 23.141], [1.07, 10.32, 19.27], [4.837, 5.62, 17.038], [6.086, 4.027, 19.514], [1.162, 6.606, 17.013], [9.87, 8.994, 18.974], [0.907, 3.789, 17.297], [6.98, 9.13, 15.41], [1.137, 5.186, 18.637], [0.329, 6.809, 15.366], [2.994, 5.566, 13.481], [1.151, 6.488, 20.972], [9.802, 10.14, 15.973], [4.694, 9.931, 16.791], [6.716, 0.024, 13.729], [2.644, 1.276, 18.98], [2.764, 9.254, 18.976], [6.801, 4.666, 12.854], [3.137, 0.164, 15.552], [3.581, 8.882, 11.807], [3.014, 7.171, 14.314], [1.069, 8.978, 20.823], [2.037, 9.77, 14.128], [5.966, 8.434, 16.777], [4.515, 0.039, 19.104]]}, "structure_after_r2SCAN": {"cell_angstrom": [10.5, 10.5, 30.0], "elements": "O O Si O Si O Si O O O O Si O Si O O Si O O O O O O Si O O O O Si O O O Si Si Si O O Si O O Si O Si O O Si Si O O Si O Si Si O Si Si O O O O O O O O O O O Si O O Si Si Hf O O Hf O Hf Hf O O O O O O Hf O Hf O O O O O Hf Hf O Hf Hf O O Hf Hf O O Hf Hf Hf O O Hf O Hf O O O O O O Hf Hf O O O Hf O Hf O O O O O O O O O O O O Hf O O O Hf Hf O O O O O O Te Te Te O Te O Dy O O O Te O O O O Te Dy", "tags": "11100011000100101010111111001111011110100100110001010000101110011011010122222211221222221121222212211121121121211122221212121121112111112112112111111111111111111111111", "positions_angstrom": [[7.129, 2.846, 10.618], [7.013, 4.32, 16.509], [0.742, 6.165, 10.808], [10.055, 2.446, 9.111], [4.059, 4.326, 6.161], [10.076, 6.903, 7.953], [5.836, 5.134, 15.784], [8.352, 1.072, 12.796], [9.13, 8.247, 6.074], [6.52, 6.773, 7.916], [8.006, 0.011, 6.006], [5.14, 8.343, 11.458], [5.602, 4.932, 6.095], [1.937, 6.441, 5.853], [1.286, 7.379, 9.88], [5.473, 0.71, 6.744], [6.543, 6.269, 13.143], [7.048, 4.171, 8.148], [7.805, 7.116, 12.728], [9.766, 10.467, 7.859], [8.931, 0.38, 10.275], [5.432, 8.003, 9.899], [6.173, 9.429, 11.971], [3.166, 10.069, 12.764], [4.967, 2.694, 8.894], [9.954, 6.725, 11.566], [3.003, 5.303, 5.315], [2.064, 6.485, 7.479], [9.262, 0.203, 11.833], [5.01, 4.162, 14.774], [2.169, 3.176, 9.428], [6.34, 6.314, 14.755], [3.913, 1.186, 6.588], [8.68, 7.707, 11.523], [6.217, 3.564, 9.418], [3.671, 2.051, 14.884], [1.953, 5.814, 11.782], [9.46, 9.825, 6.369], [5.442, 4.462, 10.615], [7.665, 1.368, 8.201], [1.809, 9.397, 6.111], [8.027, 7.742, 10.024], [6.841, 5.403, 7.093], [6.835, 9.361, 8.12], [9.074, 9.126, 12.133], [0.655, 3.293, 9.978], [6.793, 7.977, 8.975], [0.389, 10.054, 5.585], [3.007, 0.001, 5.878], [5.135, 2.612, 14.438], [3.948, 2.685, 5.869], [3.418, 2.944, 8.481], [1.074, 7.456, 8.314], [0.328, 6.162, 5.548], [9.141, 1.09, 8.875], [9.542, 6.713, 6.426], [1.063, 2.173, 14.031], [3.537, 4.511, 7.642], [4.381, 10.308, 13.902], [5.498, 2.502, 12.806], [0.271, 4.863, 9.955], [3.166, 1.264, 8.033], [1.465, 8.93, 7.674], [0.792, 2.86, 11.526], [5.275, 6.923, 12.336], [2.218, 7.992, 5.349], [0.327, 0.406, 12.116], [6.236, 3.598, 11.798], [8.254, 5.712, 6.313], [2.742, 1.031, 12.166], [6.946, 0.243, 7.25], [1.246, 1.659, 12.52], [9.895, 8.962, 23.926], [2.892, 2.465, 22.357], [8.14, 4.869, 24.353], [8.144, 1.055, 22.838], [9.89, 2.467, 22.354], [4.642, 1.055, 22.841], [4.625, 5.593, 18.801], [8.184, 3.843, 20.714], [2.892, 7.713, 22.341], [1.143, 10.107, 24.358], [8.071, 9.035, 20.43], [8.146, 10.111, 24.359], [9.894, 5.185, 22.538], [6.394, 8.964, 23.93], [6.392, 10.44, 22.549], [1.145, 6.3, 22.821], [8.109, 1.216, 20.665], [3.394, 4.113, 19.152], [4.64, 10.11, 24.364], [0.867, 3.79, 19.824], [9.898, 7.713, 22.338], [2.894, 3.718, 23.939], [6.393, 3.721, 23.934], [8.141, 2.425, 24.31], [2.67, 2.635, 20.179], [9.892, 3.719, 23.936], [9.895, 10.439, 22.542], [6.551, 6.645, 18.661], [0.224, 3.643, 15.234], [7.943, 5.152, 19.144], [4.645, 2.423, 24.314], [3.148, 6.88, 18.662], [6.388, 7.925, 20.26], [1.143, 1.054, 22.836], [9.784, 2.615, 20.188], [4.757, 9.126, 20.339], [1.143, 7.664, 24.297], [9.971, 7.756, 20.211], [1.144, 4.863, 24.354], [7.728, 2.451, 16.839], [8.721, 3.395, 18.348], [6.67, 1.425, 18.497], [6.393, 5.186, 22.533], [8.146, 7.671, 24.292], [6.388, 2.466, 22.354], [2.895, 5.183, 22.54], [2.873, 8.032, 20.206], [8.144, 6.304, 22.819], [9.595, 8.33, 15.866], [4.645, 4.867, 24.355], [8.158, 6.524, 20.693], [2.893, 8.962, 23.929], [1.568, 4.957, 14.344], [8.29, 10.387, 18.958], [1.139, 2.42, 24.311], [4.753, 6.522, 20.696], [6.526, 9.24, 18.24], [9.642, 5.399, 15.163], [6.395, 7.716, 22.34], [1.068, 1.336, 20.706], [9.822, 6.032, 18.745], [6.303, 1.834, 15.228], [9.876, 1.156, 18.818], [8.391, 0.269, 16.828], [4.647, 7.67, 24.292], [9.193, 2.459, 15.568], [6.537, 2.547, 20.27], [2.893, 10.438, 22.545], [0.787, 10.482, 16.733], [4.644, 1.674, 20.566], [4.644, 6.302, 22.82], [1.084, 10.445, 18.947], [4.772, 5.709, 16.797], [6.1, 4.154, 19.244], [1.13, 6.673, 16.696], [9.873, 9.092, 18.66], [0.846, 3.867, 17.07], [6.978, 9.144, 15.232], [1.132, 5.289, 18.341], [0.296, 6.91, 15.069], [3.036, 5.594, 13.342], [1.167, 6.621, 20.651], [9.795, 10.233, 15.656], [4.7, 10.05, 16.542], [6.684, 0.099, 13.639], [2.66, 1.414, 18.642], [2.785, 9.402, 18.664], [6.86, 4.714, 12.767], [3.097, 0.269, 15.415], [3.612, 8.947, 11.704], [2.996, 7.212, 14.132], [1.071, 9.112, 20.497], [2.047, 9.831, 13.981], [5.897, 8.505, 16.564], [4.539, 0.178, 18.825]]}, "notes_on_the_results": {"known_limit": "Where our DFT code holds a lanthanide's 4f shell in the core, it uses pslibrary's PAW files with an added f projector. That projector was set by agreement with VASP, so a repeat in VASP isn't wholly independent. "}, "run_times": ["melt and quench of 2 cells with the learned potential PET-MAD, 64 runs (167 atoms): 2,079 to 9,464 s each on 4 vCPUs (AMD EPYC, Intel Xeon).", "r²SCAN relaxation in our DFT code, 127 runs (167 atoms): 166 to 764 s each on 16 vCPUs (AMD EPYC, Intel Xeon).", "HSE06 single point in our DFT code, 4 runs (167 atoms): 463 to 773 s each on 16 vCPUs (AMD EPYC)."]}